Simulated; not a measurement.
{"formula": "EuIn2As2", "space_group": "P6_3/mmc", "property": "a calculation that gave no result", "of": "relaxed structure and ground state", "method": {"name": "optB88-vdW", "program": "VASP 6.6.1", "in_general": "The crystal is relaxed with density functional theory in VASP, a plane-wave PAW code, using optB88-vdW, a nonlocal van der Waals functional, with spin. DFT starts from a learned potential's guess (PET-MAD or PET-OMat) where that lies near the starting structure, and from the starting structure too where the guess goes far. A few collinear magnetic orders are tried wherever a moment survives, and the relaxation keeps the starting symmetry unless such an order lowers it. All this is at 0 K, for perfectly ordered crystals, without zero-point energy, spin–orbit coupling or a Hubbard U. VASP gives the energies, forces and stresses, and our own optimiser moves the atoms and the cell, with the stress corrected for the finite cutoff."}, "notes": ["Its times may leave out other runs that it had begun."], "structure": {"relaxed_in": null, "starting_structure": "a measured one from the Crystallography Open Database", "before_relaxation": {"space_group": "P6_3/mmc", "cell": {"a": 4.207, "c": 17.889}, "sites": [["Eu", "2a", 0, 0, 0], ["In", "4f", "1/3", "2/3", 0.1727], ["As", "4f", "1/3", "2/3", 0.6075]]}}, "notes_on_the_results": {"notes": ["The electrons did not reach self-consistency."]}, "run_times": {"this_calculation": ["VASP, optB88-vdW single point, 6 runs (10 atoms, spin-polarised): from 94 s (25 k-points, light settings) to 9.8 min (324 k-points) on 16 vCPUs, summing to 38 min.", "VASP, optB88-vdW single point, 7 runs (spin-polarised): from 8.0 min (20 atoms, 64 k-points, light settings) to 80 min (40 atoms, 32 k-points, light settings) on 32 vCPUs, summing to 4.0 h.", "The learned potential PET-OMat, finite-difference Hessian to precondition DFT's relaxation (10 atoms): 10 s on 4 vCPUs (Intel Xeon).", "VASP, optB88-vdW relaxation (10 atoms, 98 k-points, spin-polarised, 4 steps): 18 min on 16 vCPUs (Intel Xeon).", "VASP, optB88-vdW single point with band energies, with its SCF unconverged, 2 runs (10 atoms, 324 k-points, spin-polarised): 49 to 65 min each on 16 vCPUs.", "VASP, check of an input that wasn't run, unfinished: 1 s on 16 vCPUs (Intel Xeon).", "Together these used 174 vCPU-hours."]}}